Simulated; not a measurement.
{"formula": "CaAg4Zn2", "space_group": "I4/mmm", "property": "phonon-limited electrical resistivity", "method": {"name": "Harmonic phonons and their coupling to the electrons by linear response in r²SCAN, without spin–orbit coupling, and then the Boltzmann equation, whose result our own script scales to the converged plasma energy", "program": "dft", "known_error": "In our tests it gave 0.35 to 1.6 times the measured resistivities of 37 compounds, and typically 0.85 times."}, "notes": ["The mesh of phonons stands for a supercell 16 Å wide. The electrons' smearing of 0.4 eV, with which the phonons were calculated, can hide a weak charge-density wave. For the sums over the Fermi surface, the phonons and their coupling were interpolated onto a much denser mesh.", "The resistivity that is given without an axis is the inverse of the conductivity's mean over directions, the mean free path is a mean too, and the plasma energy a root mean square.", "In our tests on 20 superconductors, λ in r²SCAN was typically 1.5 times the value inferred from experiment."], "caution": "Some of these results are doubtful; see the notes after them.", "structure": {"cell": {"a": 6.98, "c": 5.271}, "sites": [["Ca", "2a", 0, 0, 0], ["Ag", "8h", 0.3026, 0.3026, 0], ["Zn", "4d", 0, 0.5, 0.25]], "relaxed_in": "r²SCAN", "starting_structure": "a calculated one from the Alexandria database"}, "values": {"resistivity_300K_microohm_cm": 12, "resistivity_by_axis_300K_microohm_cm": {"a": 13, "c": 11}, "resistivity_rise_300K_percent_per_K": 0.35, "resistivity_77K_microohm_cm": 2.4, "resistivity_of_8nm_wire_along_best_of_three_axes_300K_microohm_cm": 26, "current_weighted_mean_free_path_300K_nm": 11, "drude_lifetime_300K_fs": 11, "electronic_thermal_conductivity_by_wiedemann_franz_300K_W_per_m_K": 61, "plasma_energy_eV": 6.1, "plasma_energy_by_axis_eV": {"a": 5.9, "c": 6.4}, "root_mean_square_fermi_speed_1e6_m_per_s": 0.83, "states_of_both_spins_at_fermi_level_per_eV_per_atom": 0.37, "electron_phonon_coupling_lambda": 0.39, "transport_electron_phonon_coupling": 0.38, "phonon_energy_below_which_half_of_the_transport_coupling_lies_meV": 11, "phonon_energy_below_which_half_of_the_resistivity_at_77K_lies_meV": 10}, "ground_state": {"method": "r²SCAN", "program": "dft", "energy_above_hull_meV_per_atom": 21, "magnetic_order": "none"}, "notes_on_the_results": {"notes": ["In μΩ cm, the resistivity is 1207 times the transport coupling, λ_tr, over the square of the plasma energy in eV, times 0.98 for how fully 300 K excites the phonons, and times 0.99 for the rest: the current favours the states that scatter least, and the bands change within kT of the Fermi level. The rise with temperature and the value at 77 K are by Ziman's formula, which at 77 K lay 10 to 80% above the full Boltzmann equation in our tests.", "The wire is a square one along c, the best of three directions at right angles, whose walls scatter every electron diffusely. Wires in other directions may differ: in our two tests on cubic metals, they gave up to 7% more in NiAl, and about twice as much in ReO₃.", "The mean free path isn't scaled to the converged plasma energy, and its convergence with the mesh for the Fermi surface wasn't checked. With an eighth of the points on the mesh for the Fermi surface, the resistivity comes out within 1%, and the wire's differs by under 1%. The full mesh's density of states is within 3% of the converged one. The phonons' own mesh wasn't refined. The phonons were calculated directly at none of the wavevectors that would double the primitive cell, so an instability there could be missed.", "The remaining notes are on the crystal's structure and ground state.", "The crystal's relaxation began in space group Immm with 7 atoms in the primitive cell, and ended within 0.03 Å of the higher symmetry of space group I4/mmm."]}, "run_times": {"this_property": ["r²SCAN single point, 2 runs (7 atoms): 5 s (96 k-points) and 14 s (720 k-points) on 4 vCPUs (Intel Xeon).", "r²SCAN relaxation (7 atoms, 7×7×7 k-mesh, 4 steps): 13 s on 4 vCPUs (Intel Xeon).", "r²SCAN DFPT electron–phonon coupling with its ground state, Boltzmann resistivity and Eliashberg equations (7 atoms, 6×6×6 k-mesh, 3×3×3 q-mesh, 16×16×16 fine k- and q-mesh): 7.0 min on 60 vCPUs (Intel Xeon).", "Together these used 7.1 vCPU-hours."]}}